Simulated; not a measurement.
{"formula": "YAl3", "space_group": "R-3m", "property": "electric field gradients and quadrupole couplings", "method": {"name": "r²SCAN", "program": "dft", "known_error": "In our tests on 74 crystals, 83 quadrupole couplings of various elements lay typically 10% from the measured ones, and within 25% four times in five, though small ones can be far off."}, "notes": ["The gradients are for atoms at rest. Vzz is the tensor's principal value of largest size. A coupling is the size of eQVzz/h, for the isotope's tabulated quadrupole moment Q (Stone, IAEA, INDC(NDS)-0833, 2021). A site's number counts its element's sites in the structure's order.", "The remaining notes are on the crystal's structure and ground state.", "A real form can lie above another if it is made at high pressure or temperature. DFT can also misrank two forms, as r²SCAN puts rutile above anatase, and hcp Co above bcc."], "caution": "Some of these results are doubtful; see the notes after them.", "values": {"sites": {"Y1": {"Vzz_1e21_V_per_m2": 2.54, "asymmetry": 0.0}, "Y2": {"Vzz_1e21_V_per_m2": 0.19, "asymmetry": 0.0}, "Al1": {"Vzz_1e21_V_per_m2": 1.79, "asymmetry": 0.42, "Vzz_axis": "at 48° to its shortest bond (to Al)", "isotope": "27Al", "quadrupole_coupling_size_MHz": 6.33, "highest_NQR_line_MHz": 1.84}, "Al2": {"Vzz_1e21_V_per_m2": 0.69, "asymmetry": 0.01, "Vzz_axis": "at 83° to its shortest bond (to Al)", "isotope": "27Al", "quadrupole_coupling_size_MHz": 2.43, "highest_NQR_line_MHz": 0.729}}}, "structure": {"cell": {"a": 6.199, "c": 20.994}, "sites": [["Y", "3a", 0, 0, 0], ["Y", "6c", 0, 0, 0.2173], ["Al", "9e", 0.5, 0, 0], ["Al", "18h", 0.1448, 0.8552, 0.5566]], "relaxed_in": "r²SCAN", "starting_structure": "a calculated one from the Materials Project"}, "ground_state": {"method": "r²SCAN", "program": "dft", "energy_above_hull_meV_per_atom": 8, "magnetic_order": "none"}, "notes_on_the_results": {"notes": ["By Löwdin's projections, Al1's p orbital along the axis of Vzz holds 0.62 electrons, and the two across it 0.75 each on average; Al2's p orbital along the axis of Vzz holds 0.69 electrons, and the two across it 0.74 each on average. These counts move charge from anions to cations, so they compare only between sites with like neighbours, and to about 0.03 electron. In our tests an imbalance of under 0.2 electron followed the gradient poorly.", "At Y1 and Y2, a coarser mesh of k-points may change the gradient by up to a quarter, or by 0.04 × 10²¹ V/m² where it is small.", "The remaining notes are on the crystal's structure and ground state.", "The crystal lies 8 meV per atom above another structure of this formula, one from the Materials Project in space group P6_3/mmc."]}, "run_times": {"this_property": ["r²SCAN single point with electric field gradients (12 atoms, 972 k-points): 5 s on 16 vCPUs (AMD EPYC).", "r²SCAN single point with electric field gradients (12 atoms, 448 k-points): 9 s on 4 vCPUs (AMD EPYC).", "r²SCAN single point (12 atoms, 448 k-points): 12 s on 4 vCPUs (AMD EPYC).", "Together these used 2.7 vCPU-minutes."]}}